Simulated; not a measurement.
{"formula": "Na3Pt9B5", "space_group": "Cmcm", "property": "electric field gradients and quadrupole couplings", "method": {"name": "r²SCAN", "program": "dft", "known_error": "These runs use's own PAW data, which differ from the ground state's."}, "notes": ["The gradients are for atoms at rest. Vzz is the tensor's principal value of largest size. A coupling is the size of eQVzz/h, for the isotope's tabulated quadrupole moment Q (Stone, IAEA, INDC(NDS)-0833, 2021). A site's number counts its element's sites in the structure's order.", "Spin–orbit coupling is left out, which can move the gradients at and beside Pt. In our tests it moved some heavy elements' by next to nothing, and Bi's in Bi₂Se₃ by over half."], "caution": "Some of these results are doubtful; see the notes after them.", "values": {"sites": {"Na1": {"Vzz_1e21_V_per_m2": 1.27, "asymmetry": 0.42, "isotope": "23Na", "quadrupole_coupling_size_MHz": 3.18, "highest_NQR_line_MHz": 1.64}, "Na2": {"Vzz_1e21_V_per_m2": 1.35, "asymmetry": 0.13, "isotope": "23Na", "quadrupole_coupling_size_MHz": 3.4, "highest_NQR_line_MHz": 1.7}, "Pt1": {"Vzz_1e21_V_per_m2": 15.5, "asymmetry": 0.73, "Vzz_axis": "along a"}, "Pt2": {"Vzz_1e21_V_per_m2": 23.2, "asymmetry": 0.89, "Vzz_axis": "along a"}, "Pt3": {"Vzz_1e21_V_per_m2": 12.4, "asymmetry": 0.71, "Vzz_axis": "at 47° to its shortest bond (to B)"}, "Pt4": {"Vzz_1e21_V_per_m2": -15.3, "asymmetry": 0.49, "Vzz_axis": "towards a neighbouring B"}, "B1": {"Vzz_1e21_V_per_m2": -1.33, "asymmetry": 0.28, "isotope": "11B", "quadrupole_coupling_size_MHz": 1.31, "highest_NQR_line_MHz": 0.663}, "B2": {"Vzz_1e21_V_per_m2": -0.43, "asymmetry": 0.9, "isotope": "11B", "quadrupole_coupling_size_MHz": 0.42, "highest_NQR_line_MHz": 0.236}, "B3": {"Vzz_1e21_V_per_m2": -0.22, "asymmetry": 0.02, "isotope": "11B", "quadrupole_coupling_size_MHz": 0.213, "highest_NQR_line_MHz": 0.107}}}, "structure": {"cell": {"a": 5.556, "b": 11.45, "c": 15.182}, "sites": [["Na", "4c", 0, 0.3158, 0.25], ["Na", "8f", 0, 0.4414, 0.0855], ["Pt", "4a", 0, 0, 0], ["Pt", "8f", 0, 0.1268, 0.6567], ["Pt", "8g", 0.2461, 0.5896, 0.25], ["Pt", "16h", 0.2479, 0.184, 0.0787], ["B", "4c", 0, 0.73, 0.25], ["B", "8f", 0, 0.0562, 0.1469], ["B", "8f", 0, 0.189, 0.528]], "relaxed_in": "r²SCAN", "starting_structure": "a measured one from the Crystallography Open Database"}, "ground_state": {"method": "r²SCAN", "program": "dft", "energy_above_hull_meV_per_atom": 0, "magnetic_order": "none"}, "notes_on_the_results": {"notes": ["By Löwdin's projections in the DFT code, Pt1's d orbitals hold 8.88 electrons, and dxy + dx²−y² − (dxz + dyz)/2 − dz² is −0.41, with z along the axis of Vzz; Pt2's d orbitals hold 8.90 electrons, and dxy + dx²−y² − (dxz + dyz)/2 − dz² is −0.42, with z along the axis of Vzz; Pt4's d orbitals hold 8.92 electrons, and dxy + dx²−y² − (dxz + dyz)/2 − dz² is +0.22, with z along the axis of Vzz. These counts move charge from anions to cations, so they compare only between sites with like neighbours, and to about 0.03 electron. A positive imbalance makes Vzz more positive, but uneven p orbitals, which aren't counted, often outweigh it.", "The gradient at Pt1, Pt2, Pt3 and Pt4 is what is left of large parts that cancel.", "At Na1, Na2, B1, B2 and B3, a coarser mesh of k-points may change the gradient by up to a quarter, or by 0.04 × 10²¹ V/m² where it is small.", "We haven't compared a gradient at Pt1, Pt2, Pt3 and Pt4 with measurement, so the known error doesn't cover it.", "Where the asymmetry is near 1, Vzz's sign and axis say little."]}, "run_times": {"this_property": ["r²SCAN single point with electric field gradients (34 atoms, 240 k-points): 2.8 min on 4 vCPUs (Intel Xeon).", "r²SCAN single point with electric field gradients on a coarser k-mesh as a check (34 atoms, 120 k-points): 58 s on 4 vCPUs (Intel Xeon).", "r²SCAN single point (34 atoms, 240 k-points): 70 s on 16 vCPUs (Intel Xeon).", "Together these used 34 vCPU-minutes."]}}